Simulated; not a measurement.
{"formula": "Ba2CoReO6", "space_group": "Fm-3m", "property": "phonon spectrum", "method": {"name": "harmonic phonons by finite displacements in r²SCAN+U", "program": "The DFT code for the forces and phonopy 4.13 for the interpolation, with our own scripts for the force constants and sums", "known_error": "In our tests of r²SCAN on magnetic insulators, mostly with a U, the highest optical frequency at Γ, without any longitudinal shift, was typically 1% from the measured one and at worst 35% (17 crystals), and the entropy, which lacks the spins' part, up to 22% too low (4)."}, "notes": ["The force constants are from frozen waves at 4 distinct wavevectors, on a superlattice that is at least 11 Å across.", "Its magnetic state has less symmetry than its space group, as has any distortion that comes with it, which can split modes, and where it makes two kinds of one named point, the softer is listed.", "The sums over the modes are given whether or not the crystal survives to each temperature, and leave out anharmonicity, thermal expansion and the spins' part.", "The forces are those of its calculated ferrimagnetic order at 0 K.", "An instability between the calculated wavevectors could be missed, as could a weak one to a uniform strain.", "The Debye temperature is that of a Debye spectrum with the same mean frequency, and can lie far from the usual one, which rests on the sound waves.", "The dispersion's lines are in the reciprocal axes of the conventional cell, and run from Γ up to the wave that doubles the primitive cell. A point with * is interpolated, which is least sure for the lowest branches, and can make a real mode imaginary. The moments make some equivalent directions unlike. Each line is only one of those, and its indices don't say which. Without the LO–TO splitting, its longitudinal modes may be too low at ζ = 0, and any interpolated point is less sure.", "The values leave out spin–orbit coupling.", "The remaining notes are on the crystal's structure and ground state.", "The magnetic orders were compared without spin–orbit coupling, which is strong on Re, and can change which is lowest.", "r²SCAN+U can choose the wrong magnetic order, or give one to a crystal that really has none."], "caution": "Some of these results are doubtful; see the notes after them.", "structure": {"cell": {"a": 8.095}, "sites": [["Ba", "8c", 0.25, 0.25, 0.25], ["Co", "4a", 0, 0, 0], ["Re", "4b", 0.5, 0.5, 0.5], ["O", "24e", 0.2625, 0, 0]], "relaxed_in": "r²SCAN+U (U = 2.3 eV on Co)", "starting_structure": "a calculated one from the Materials Project"}, "values": {"has_imaginary_modes": false, "highest_frequency_cm-1": 767, "optical_frequencies_at_gamma_cm-1": [120, 120, 123, 132, 132, 134, 139, 144, 144, 187, 199, 199, 270, 281, 281, 319, 319, 323, 337, 337, 389, 421, 421, 574, 583, 583, 767], "frequencies_at_zone_boundary_cm-1": {"L": [73, 76, 96, 97, 98, 108, 139, 140, 164, 172, 177, 190, 192, 213, 218, 256, 293, 301, 344, 353, 380, 401, 411, 427, 501, 513, 520, 524, 632, 703], "X": [90, 91, 91, 96, 96, 97, 125, 126, 129, 143, 162, 182, 195, 197, 240, 242, 291, 291, 310, 360, 367, 369, 392, 429, 438, 505, 567, 573, 584, 658]}, "dispersion_cm-1": {"(ζ, 0, 0)": {"ζ = 0": [0, 0, 0, 120, 120, 123, 132, 132, 134, 139, 144, 144, 187, 199, 199, 270, 281, 281, 319, 319, 323, 337, 337, 389, 421, 421, 574, 583, 583, 767], "ζ = 1/2*": [64, 65, 86, 108, 108, 112, 131, 134, 140, 153, 181, 184, 187, 203, 212, 250, 285, 288, 296, 337, 349, 374, 392, 413, 423, 474, 567, 581, 587, 724], "ζ = 1": [90, 91, 91, 96, 96, 97, 125, 126, 129, 143, 162, 182, 195, 197, 240, 242, 291, 291, 310, 360, 367, 369, 392, 429, 438, 505, 567, 573, 584, 658]}, "(ζ, ζ, 0)": {"ζ = 0": [0, 0, 0, 120, 120, 123, 132, 132, 134, 139, 144, 144, 187, 199, 199, 270, 281, 281, 319, 319, 323, 337, 337, 389, 421, 421, 574, 583, 583, 767], "ζ = 1/2*": [50, 79, 96, 98, 109, 112, 135, 137, 145, 176, 182, 191, 194, 208, 220, 271, 291, 308, 330, 351, 381, 396, 397, 423, 432, 492, 518, 593, 600, 706], "ζ = 1": [90, 91, 91, 96, 96, 97, 125, 126, 129, 143, 162, 182, 195, 197, 240, 242, 291, 291, 310, 360, 367, 369, 392, 429, 438, 505, 567, 573, 584, 658]}, "(ζ, ζ, ζ)": {"ζ = 0": [0, 0, 0, 120, 120, 123, 132, 132, 134, 139, 144, 144, 187, 199, 199, 270, 281, 281, 319, 319, 323, 337, 337, 389, 421, 421, 574, 583, 583, 767], "ζ = 1/4*": [43, 44, 87, 106, 113, 114, 131, 133, 136, 162, 169, 170, 194, 203, 204, 270, 284, 295, 330, 341, 364, 381, 388, 402, 421, 436, 565, 575, 602, 740], "ζ = 1/2": [73, 76, 96, 97, 98, 108, 139, 140, 164, 172, 177, 190, 192, 213, 218, 256, 293, 301, 344, 353, 380, 401, 411, 427, 501, 513, 520, 524, 632, 703]}}, "density_of_states": {"bin_width_cm-1": 40, "percent_of_modes": [0, 5, 15, 11, 13, 7, 3, 8, 7, 7, 8, 2, 2, 2, 6, 1, 1, 2, 1, 0]}, "mean_frequency_cm-1": 285, "mean_frequency_by_element_cm-1": {"Ba": 108, "Co": 180, "Re": 197, "O": 376}, "debye_temperature_of_the_mean_frequency_K": 547, "widest_gap_cm-1": 26, "branch_groups": [{"branches": 29, "range_cm-1": [0, 632], "kinetic_energy_percent": {"O": 59, "Ba": 21, "Co": 10, "Re": 10}}, {"branches": 1, "range_cm-1": [658, 767], "kinetic_energy_percent": {"O": 96}}], "zero_point_energy_meV_per_atom": 53.0, "vibrational_free_energy_meV_per_atom": {"50 K": 53, "100 K": 50, "200 K": 38, "298 K": 17, "600 K": -86, "1000 K": -280}, "vibrational_entropy_J_per_K_mol_atoms": {"50 K": 2.0, "100 K": 7.0, "200 K": 16.7, "298 K": 24.4, "600 K": 40.1, "1000 K": 52.4}, "isochoric_heat_capacity_J_per_K_mol_atoms": {"50 K": 4.4, "100 K": 10.4, "200 K": 17.5, "298 K": 20.8, "600 K": 23.7, "1000 K": 24.5}, "isochoric_specific_heat_at_298_K_J_per_g_K": 0.337, "mean_on_site_force_constant_N_per_m": {"Ba": 106, "Co": 119, "Re": 638, "O": 155}, "rms_displacement_along_one_axis_at_298_K_Å": {"Ba": 0.079, "Co": 0.074, "Re": 0.06, "O": 0.089}, "rms_displacement_along_one_axis_at_0_K_Å": {"Ba": 0.035, "Co": 0.041, "Re": 0.027, "O": 0.059}}, "ground_state": {"method": "r²SCAN+U", "program": "dft", "energy_above_hull_meV_per_atom": 12, "magnetic_order": "ferrimagnetic"}, "notes_on_the_results": {"notes": ["With so small a gap the electrons are smeared by 0.15 eV, as a metal's are, which can put some of them across it.", "The band gap in r²SCAN+U is too small for Born charges, so the LO–TO splitting is left out near Γ, and the top of each band of modes may be too low. So may the highest frequency, and any gap between the bands may be too wide or not be real.", "The zone's boundary is listed only where a wave doubles the cell. The softest mode there has 54% of its kinetic energy on Ba, 34% on Re and 13% on O, and moves the atoms mostly across the wavevector.", "Its d or f orbitals are ordered, and how its modes split depends on which of their states the search found.", "The remaining notes are on the crystal's structure and ground state.", "The lowest calculated mixture of competing phases rests on the fitted energy of Co, with which that metal's compounds are usually off by 0.1 eV for each of its atoms, and seldom by over 0.3. Alloys and other metal-rich compounds of Co are left out in r²SCAN+U, and one of them might lower the mixture.", "The crystal has moments on Re, which has no U, and in our tests on such compounds so narrow a gap in r²SCAN+U was typically a seventh of HSE06's."]}, "run_times": {"this_property": ["r²SCAN+U single point (10 atoms, 8×8×8 k-mesh, spin-polarised): 34 s on 4 vCPUs (AMD EPYC).", "r²SCAN+U single point, 34 runs (spin-polarised): from 45 s (10 atoms, 8×8×8 k-mesh) to 2.2 min (20 atoms, 256 k-points) on 16 vCPUs (AMD EPYC), summing to 50 min.", "phonopy, phonon spectrum and thermal properties from given force constants (10 atoms): 3 s on 4 vCPUs (Intel Xeon).", "phonopy, phonon density of states from given force constants (10 atoms): 2 s on 4 vCPUs (Intel Xeon).", "phonopy, phonon dispersion from given force constants (10 atoms): 2 s on 4 vCPUs (Intel Xeon).", "Together these used 13 vCPU-hours."]}}